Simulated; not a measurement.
{"formula": "C8H5BrN4", "space_group": "P2_1/c", "property": "spin–orbit splittings at the band edges", "method": {"name": "r²SCAN with spin–orbit coupling", "program": "dft", "known_error": "In our tests on 11 semiconductors with no atom heavier than tellurium, r²SCAN's split-off energies were typically 5% under the measured ones (in Carrier and Wei, arXiv:cond-mat/0403409), while its gaps are usually too narrow, and its spin splittings have had only one test against measurement (Sakano et al., arXiv:1205.3005)."}, "notes": ["The bands, and so the gap, were made self-consistent with spin–orbit coupling, with no atom moved.", "The crystal has an inversion, which with time reversal keeps every level twofold, so no band's spins are split.", "Coordinates of k are in the reciprocal axes of the conventional cell.", "The remaining notes are on the crystal's structure and ground state.", "In a crystal of molecules, the gap in r²SCAN+rVV10 was typically 35 to 45% narrower than by G₀W₀ in our tests."], "structure": {"cell": {"a": 5.366, "b": 21.215, "c": 7.913, "beta": 119.38}, "sites": [["C", "4e", 0.0381, 0.1173, 0.2388], ["C", "4e", 0.0414, 0.6552, 0.1522], ["C", "4e", 0.2068, 0.5355, 0.2257], ["C", "4e", 0.2052, 0.6283, 0.0795], ["C", "4e", 0.2293, 0.0693, 0.8792], ["C", "4e", 0.3053, 0.0302, 0.77], ["C", "4e", 0.4816, 0.1496, 0.8464], ["C", "4e", 0.482, 0.0568, 0.7059], ["H", "4e", 0.0974, 0.0517, 0.9379], ["H", "4e", 0.167, 0.1356, 0.1783], ["H", "4e", 0.2689, 0.6543, -0.0116], ["H", "4e", 0.445, 0.5294, 0.8771], ["H", "4e", 0.4482, 0.6983, 0.6236], ["N", "4e", 0.044, 0.5574, 0.2978], ["N", "4e", 0.288, 0.5684, 0.1166], ["N", "4e", 0.3169, 0.129, 0.9178], ["N", "4e", 0.4306, 0.6165, 0.7574], ["Br", "4e", 0.0706, 0.2404, 0.395]], "relaxed_in": "r²SCAN+rVV10", "starting_structure": "a measured one from the Crystallography Open Database"}, "values": {"r²SCAN_gap_without_the_coupling_eV": 2.95, "r²SCAN_gap_with_the_coupling_eV": 2.95, "valence_top_at": "Γ", "conduction_bottom_at": "zone-boundary point k = (0.5, 0, 0)", "valence_spin_splitting_meV": 0, "valence_spin_splitting_coefficient_α_eV_Å": 0, "conduction_spin_splitting_meV": 0, "conduction_spin_splitting_coefficient_α_eV_Å": 0}, "ground_state": {"method": "r²SCAN+rVV10", "program": "dft", "energy_above_hull_meV_per_atom": 327, "magnetic_order": "none"}, "notes_on_the_results": {"notes": ["Without the coupling, neither edge is a threefold level that lies clear of the other bands, so no split-off energy is given.", "The remaining notes are on the crystal's structure and ground state.", "Its volume ends 5% smaller than in the measured structure from which it began. The calculation leaves out thermal and zero-point expansion."]}, "run_times": {"this_property": ["r²SCAN single point, 2 runs (72 atoms): 19 s (48 k-points) and 24 s (16 k-points) on 16 vCPUs (AMD EPYC).", "r²SCAN single point with band energies, 3 runs (72 atoms, 16 k-points): from 22 s (bands at 38 k-points) to 32 s (bands at 72 k-points) on 16 vCPUs (AMD EPYC), summing to 78 s.", "r²SCAN+SOC single point with band energies (72 atoms, 16 k-points, with a search for the band edges over many further k-points): 52 s on 16 vCPUs (Intel Xeon).", "Together these used 46 vCPU-minutes."]}}